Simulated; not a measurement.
{"formula": "LiHo3Ge2O8F2", "space_group": "C2/c", "property": "orbital make-up of the electronic states", "method": {"name": "r²SCAN, with Löwdin's projections of the states", "program": "our DFT code", "known_error": "In our tests on 61 crystals, our DFT code and VASP agreed within 0.05 eV on a centre and 1 point on a share nine times in ten, but another choice of orbitals often changes a share by 10 to 60% of itself, and typically moves a centre by 0.1 eV, or by 0.3 for an early metal's d and 0.7 for a metal's p."}, "notes": ["Our DFT code projects the states on free atoms' orbitals, made orthogonal by Löwdin's method, and our own script averages over energy, so counts and shares are approximate.", "A shell's centre is the mean energy of the middle 80% of its filled states, over all its element's atoms, and its marks are the means around their 10% and 90% points. Its count includes its share of the bonds, so a formally empty shell has one too.", "What a shell has below the lowest energy that is counted, as in the 2s bands of N, O and F, is left out, so its count can be short.", "Energies are from the valence-band top, and states are counted down to −12 eV, or −17 for Ge 4s. A shell may have gaps between its marks, so its centre is a mean and needn't be a level. Weight in a distant band can pull a mark far out, and the centre too.", "The shares of the highest filled and the lowest empty state are means over any states that are degenerate with them. Those within 0.3 eV can differ, since a flatter band nearby can outweigh that state.", "The d shell of Ho is wide enough to take in part of the neighbours' states, so its weight in the filled states can be too high.", "The remaining notes are on the crystal's structure and ground state.", "Ho is calculated as trivalent, with its 4f electrons held in the core, so their moment and levels are left out. Its PAW file is pslibrary's, regenerated with an added f projector that was set by agreement with VASP.", "The gap in r²SCAN is usually too narrow, but the 4f levels that are left out, above all Pr's and Tb's, can really lie inside a wide gap, and make the real one narrower still."], "caution": "Some of these results are doubtful; see the notes after them.", "structure": {"cell": {"a": 17.533, "b": 5.04, "c": 11.574, "beta": 130.71}, "sites": [["Li", "4c", 0.25, 0.25, 0], ["Ho", "4e", 0, 0.7104, 0.25], ["Ho", "8f", 0.1212, 0.2939, 0.1496], ["Ge", "8f", 0.1455, 0.2645, 0.4901], ["O", "8f", 0.0329, 0.4229, 0.4283], ["O", "8f", 0.1321, 0.0796, 0.9756], ["O", "8f", 0.1556, 0.4313, 0.3665], ["O", "8f", 0.2285, 0.4055, 0.6712], ["F", "8f", 0.0701, 0.0929, 0.6676]], "relaxed_in": "r²SCAN", "starting_structure": "a measured one from the Crystallography Open Database"}, "values": {"filled_shells": {"Ho 5d": {"electrons_per_atom": 1.1, "centre_eV": -2.78, "lower_mark_eV": -4.7, "upper_mark_eV": -0.9}, "Ge 4s": {"electrons_per_atom": 0.5, "centre_eV": -6.29, "lower_mark_eV": -6.5, "upper_mark_eV": -5.3}, "Ge 4p": {"electrons_per_atom": 1.0, "centre_eV": -3.53, "lower_mark_eV": -4.3, "upper_mark_eV": -2.2}, "O 2p": {"electrons_per_atom": 5.0, "centre_eV": -1.8, "lower_mark_eV": -4.5, "upper_mark_eV": -0.4}, "F 2p": {"electrons_per_atom": 5.6, "centre_eV": -3.21, "lower_mark_eV": -4.1, "upper_mark_eV": -1.8}}, "shares_within_0.3_eV_of_the_valence_band_top_percent": {"O 2p": 94, "Ho 5d": 2, "F 2p": 1, "the rest": 2}, "shares_within_0.3_eV_of_the_conduction_band_bottom_percent": {"Ge 4s": 17, "O 2p": 15, "Ho 5d": 4, "Ge 4p": 2, "the rest": 62}, "shares_of_the_highest_filled_state_percent": {"O 2p": 95, "F 2p": 2, "Ho 5d": 1, "the rest": 2}, "shares_of_the_lowest_empty_state_percent": {"Ge 4s": 16, "O 2p": 12, "Ho 5d": 3, "Ge 4p": 2, "the rest": 67}}, "ground_state": {"method": "r²SCAN", "program": "our DFT code", "energy_above_hull_meV_per_atom": 7, "magnetic_order_without_4f_moments": "none"}, "notes_on_the_results": {"notes": ["The rest of the states lies in shells that aren't named, such as most elements' outer s, or in no orbital, as between the atoms. At the conduction-band bottom it is so large that the named shells are a poor description. Most metals' empty p shells aren't projected on, so their neighbours' counts and shares take in part of that weight."]}, "run_times": {"this_property": ["Our DFT code, r²SCAN single point with density of states (32 atoms, 6×6×6 k-mesh, 12×12×12 k-mesh for the density of states): 4.2 min on 16 vCPUs (AMD EPYC)."]}}